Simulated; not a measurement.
{"formula": "SrZrF6", "space_group": "Cmme", "property": "orbital make-up of the electronic states", "method": {"name": "r²SCAN, with Löwdin's projections of the states", "program": "our DFT code", "known_error": "In our tests on 61 crystals, our DFT code and VASP agreed within 0.05 eV on a centre and 1 point on a share nine times in ten, but another choice of orbitals often changes a share by 10 to 60% of itself, and typically moves a centre by 0.1 eV, or by 0.3 for an early metal's d and 0.7 for a metal's p."}, "notes": ["Our DFT code projects the states on free atoms' orbitals, made orthogonal by Löwdin's method, and our own script averages over energy, so counts and shares are approximate.", "A shell's centre is the mean energy of the middle 80% of its filled states, over all its element's atoms, and its marks are the means around their 10% and 90% points. Its count includes its share of the bonds, so a formally empty shell has one too.", "What a shell has below the lowest energy that is counted, as in the 2s bands of N, O and F, is left out, so its count can be short.", "Energies are from the valence-band top, and states are counted down to −12 eV. A shell may have gaps between its marks, so its centre is a mean and needn't be a level. Weight in a distant band can pull a mark far out, and the centre too.", "The shares of the highest filled and the lowest empty state are means over any states that are degenerate with them. Those within 0.3 eV can differ, since a flatter band nearby can outweigh that state.", "The rest of the states lies in shells that aren't named, such as most elements' outer s, or in no orbital, as between the atoms. Most metals' empty p shells aren't projected on, so their neighbours' counts and shares take in part of that weight.", "The empty d shell of Sr is projected on for the shares, and not for the counts.", "The d shell of Sr is wide enough to take in part of the neighbours' states, so its weight in the filled states can be too high.", "The remaining notes are on the crystal's structure and ground state.", "The gap of a halide in r²SCAN is typically 25 to 35% too narrow, by our tests."], "values": {"filled_shells": {"Zr 4d": {"electrons_per_atom": 1.5, "centre_eV": -2.73, "lower_mark_eV": -3.5, "upper_mark_eV": -1.3}, "F 2p": {"electrons_per_atom": 5.6, "centre_eV": -1.5, "lower_mark_eV": -3.1, "upper_mark_eV": -0.4}}, "shares_within_0.3_eV_of_the_valence_band_top_percent": {"F 2p": 99, "the rest": 1}, "shares_within_0.3_eV_of_the_conduction_band_bottom_percent": {"Zr 4d": 82, "F 2p": 14, "Sr 4d": 2, "the rest": 2}, "shares_of_the_highest_filled_state_percent": {"F 2p": 99}, "shares_of_the_lowest_empty_state_percent": {"Zr 4d": 82, "F 2p": 14, "the rest": 3}}, "structure": {"cell": {"a": 7.55, "b": 10.946, "c": 5.332}, "sites": [["Sr", "4g", 0, 0.25, 0.4531], ["Zr", "4a", 0.25, 0, 0], ["F", "8m", 0, 0.0764, 0.1543], ["F", "16o", 0.1888, 0.1281, 0.7385]], "relaxed_in": "r²SCAN", "starting_structure": "a calculated one from the Materials Project"}, "ground_state": {"method": "r²SCAN", "program": "our DFT code", "energy_above_hull_meV_per_atom": 0, "magnetic_order": "none"}, "run_times": {"this_property": ["Our DFT code, r²SCAN single point with density of states, 2 runs (16 atoms, 80 k-points, 891-point k-mesh for the density of states): 16 to 21 s each on 16 vCPUs (AMD EPYC).", "Of these, the runs added for the analysis of the shells (methods run: r²SCAN) used 4.3 vCPU-minutes.", "Of these, the runs added for the analysis of the band edges (methods run: r²SCAN) used 5.6 vCPU-minutes.", "A calculation may also rest on runs that weren't added for it."]}}